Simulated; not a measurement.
{"formula": "Na3Ba2USe6", "space_group": "C2/m", "property": "altermagnetism and spin splitting", "method": {"name": "r²SCAN+rVV10", "program": "dft", "known_error": "Its classing of a given order agreed with a second analysis for all 137 antiferromagnets in our tests, so it is as sure as the calculated order and structure."}, "notes": ["In the calculated order, spins are opposed in all of the U–U pairs at 7.22 Å and in none at 7.77 Å. The real crystal's pattern can be another.", "The values leave out spin–orbit coupling.", "The remaining notes are on the crystal's structure and ground state.", "A partly filled 5f shell has several states in r²SCAN, and a calculation can end in one that is up to 0.1 eV per atom above the lowest, with another gap and another ranking of the magnetic orders.", "The moments on uranium are the spins alone, without the orbital moment, which opposes the spin and is usually as large or larger. The real moments on uranium, and their order, may be quite different, or they may vanish.", "r²SCAN puts the filled 5f levels of uranium too high and the empty ones too low, so the real gap may be much wider than r²SCAN's.", "With spin–orbit coupling a gap in r²SCAN+rVV10 is usually too narrow, so it needn't be nearer the real one than the gap without.", "r²SCAN+rVV10 can choose the wrong magnetic order, or give one to a crystal that really has none."], "caution": "The crystal's structure or ground state is in some doubt; see the notes after the results.", "structure": {"cell": {"a": 7.772, "b": 13.501, "c": 7.225, "beta": 111.38}, "sites": [["Na", "2a", 0, 0, 0], ["Na", "4g", 0, 0.3385, 0], ["Ba", "4h", 0, 0.168, 0.5], ["U", "2d", 0, 0.5, 0.5], ["Se", "4i", 0.2873, 0, 0.7326], ["Se", "8j", 0.2277, 0.3545, 0.7471]], "relaxed_in": "r²SCAN+rVV10", "starting_structure": "a calculated one from the Alexandria database"}, "values": {"is_altermagnet": false, "largest_spin_moment_within_a_sphere_μB": 1.35}, "ground_state": {"method": "r²SCAN+rVV10", "program": "dft", "energy_above_hull_meV_per_atom": 24, "magnetic_order": "antiferromagnetic"}, "notes_on_the_results": {"notes": ["It isn't an altermagnet, since a translation takes one spin's atoms to the other's, which makes the two spins' bands the same at every k-point. None of the orders that were searched is one.", "The remaining notes are on the crystal's structure and ground state.", "The ground state's band edges weren't searched for again with spin–orbit coupling, so its gap with that may be too wide."]}}